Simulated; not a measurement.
{"formula": "Mg3AsN", "space_group": "Pm-3m", "property": "Bader charges", "method": {"name": "r²SCAN, with Bader's analysis of the density", "program": "our DFT code", "known_error": "In our tests on over 100 crystals, our DFT code's and VASP's mean charges of an element differed by 0.01 e in the median, and by about 0.3 e at most, in perchlorates, where our DFT code's match a calculation with all the electrons."}, "notes": ["A Bader charge is not an oxidation state: in a salt it's usually smaller, and in an alloy it also counts how the atoms share the space.", "Our own script averages the atoms' charges, and gives any maximum of the density on a bond between two like atoms of a non-metal or metalloid to those atoms.", "The remaining notes are on the crystal's structure and ground state.", "The gap in r²SCAN is typically 20 to 30% too narrow, by our tests."], "values": {"mean_charges_e": {"Mg": 1.67, "As": -2.46, "N": -2.55}, "mean_basin_volumes_Å3": {"Mg": 5.6, "As": 38.3, "N": 19.4}}, "structure": {"cell": {"a": 4.204}, "sites": [["Mg", "3c", 0, 0.5, 0.5], ["As", "1a", 0, 0, 0], ["N", "1b", 0.5, 0.5, 0.5]], "relaxed_in": "r²SCAN", "starting_structure": "a calculated one from the Materials Project"}, "ground_state": {"method": "r²SCAN", "program": "our DFT code", "energy_above_hull_meV_per_atom": 0, "magnetic_order": "none"}, "run_times": {"this_property": ["Our DFT code, r²SCAN single point with Bader charges (5 atoms, 500 k-points): 3 s on 4 vCPUs (AMD EPYC)."]}}